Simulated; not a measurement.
{"series": "infrared bands: on β-Si₃N₄(10-10) with 4.5 NH₂ and 4.5 NH per nm²: HfL₄ binds at N–H and loses L as HL", "what_changes": "the ligand L", "about": "These values are gathered from the members' own records, and the series may have further members that aren't given here. A pair of members is compared in the methods that have both. The methods disagree on it if two put it in opposite orders, each by more than any stated margin, and it's otherwise too close to tell if one is within that margin. Signs are counted likewise. A percentage is null where the mean size is within the margin. Agreement between methods doesn't show that they're right.", "quantities": [{"quantity": "the harmonic wavenumber of the mean N–H stretch of NH₂ on A, after the step, in cm⁻¹", "methods_and_checks": ["Plane-wave PAW DFT on slabs in VASP 6.6.1, with each method's force constants at its own minimum, for the atoms around the named group alone. In the quantity's name, M stands for an added group's central atom, A for one of the face's own atoms other than C, N, O or a chalcogen, and Hal for a halogen. A mean is over r²SCAN+rVV10's modes of that motion, by our code's assignment, whatever their phase or intensity, so neither it nor a highest mode need be where a member's band peaks. The other methods' modes are matched to those. Anharmonicity, which these values lack, lowers a stretch of H by about 4%, or more if it's hydrogen-bonded. Against 27 measured bands of groups on oxides and nitrides, mostly as powders or films, r²SCAN+rVV10's wavenumbers (with anharmonicity for stretches of H, and otherwise harmonic) are a median 1.5% off, or 27 cm⁻¹, with 11 too high. 25 are within 6%, and the worst is 9% off. Of 24 differences of 20 cm⁻¹ or more between like bands, 19 have the right sign, and their median error is 60%. 2 more measured bands couldn't be matched with a calculated one. 1 hadn't finished, and couldn't turn the verdict. That missed our marks, which were a median of 2.5%, nine in ten within 6%, four signs in five, and differences to 50%."], "members": [{"member": "Cl", "note": "Here it's the mean N–H stretch of NH₂ on Si.", "r²SCAN+rVV10": 3563.0, "rev-vdW-DF2": 3457.0, "PBEsol": 3483.0}, {"member": "NMe₂", "note": "Here it's the mean N–H stretch of NH₂ on Si.", "r²SCAN+rVV10": 3566.0, "rev-vdW-DF2": 3463.0, "PBEsol": 3475.0}], "agreement": {"margin": 10.0, "all methods": {"on_each_member's_sign": {"agree": 2, "disagree": 0}, "on_each_pair's_order": {"agree": 0, "disagree": 0, "too_close_to_tell": 1}}, "rev-vdW-DF2 against r²SCAN+rVV10": {"on_each_member's_sign": {"agree": 2, "disagree": 0}, "on_each_pair's_order": {"agree": 0, "disagree": 0, "too_close_to_tell": 1}, "mean_difference": -104.0, "mean_absolute_difference_as_percent_of_the_mean_size": 2.9, "mean_absolute_difference_in_changes_between_members_as_percent_of_their_mean_size": null}, "PBEsol against r²SCAN+rVV10": {"on_each_member's_sign": {"agree": 2, "disagree": 0}, "on_each_pair's_order": {"agree": 0, "disagree": 0, "too_close_to_tell": 1}, "mean_difference": -85.5, "mean_absolute_difference_as_percent_of_the_mean_size": 2.4, "mean_absolute_difference_in_changes_between_members_as_percent_of_their_mean_size": null}}}, {"quantity": "the harmonic wavenumber of the mean N–H stretch of weakly hydrogen-bonded NH₂ on A, after the step, in cm⁻¹", "methods_and_checks": ["Plane-wave PAW DFT on slabs in VASP 6.6.1, with each method's force constants at its own minimum, for the atoms around the named group alone. In the quantity's name, M stands for an added group's central atom, A for one of the face's own atoms other than C, N, O or a chalcogen, and Hal for a halogen. A mean is over r²SCAN+rVV10's modes of that motion, by our code's assignment, whatever their phase or intensity, so neither it nor a highest mode need be where a member's band peaks. The other methods' modes are matched to those. Anharmonicity, which these values lack, lowers a stretch of H by about 4%, or more if it's hydrogen-bonded. Against 27 measured bands of groups on oxides and nitrides, mostly as powders or films, r²SCAN+rVV10's wavenumbers (with anharmonicity for stretches of H, and otherwise harmonic) are a median 1.5% off, or 27 cm⁻¹, with 11 too high. 25 are within 6%, and the worst is 9% off. Of 24 differences of 20 cm⁻¹ or more between like bands, 19 have the right sign, and their median error is 60%. 2 more measured bands couldn't be matched with a calculated one. 1 hadn't finished, and couldn't turn the verdict. That missed our marks, which were a median of 2.5%, nine in ten within 6%, four signs in five, and differences to 50%."], "members": [{"member": "Cl", "note": "Here it's the mean N–H stretch of weakly hydrogen-bonded NH₂ on Si.", "r²SCAN+rVV10": 3468.0, "rev-vdW-DF2": 3359.0, "PBEsol": 3353.0}, {"member": "NMe₂", "note": "Here it's the mean N–H stretch of weakly hydrogen-bonded NH₂ on Si.", "r²SCAN+rVV10": 3480.0, "rev-vdW-DF2": 3371.0, "PBEsol": 3355.0}], "agreement": {"margin": 10.0, "all methods": {"on_each_member's_sign": {"agree": 2, "disagree": 0}, "on_each_pair's_order": {"agree": 0, "disagree": 0, "too_close_to_tell": 1}}, "rev-vdW-DF2 against r²SCAN+rVV10": {"on_each_member's_sign": {"agree": 2, "disagree": 0}, "on_each_pair's_order": {"agree": 1, "disagree": 0}, "mean_difference": -109.0, "mean_absolute_difference_as_percent_of_the_mean_size": 3.1, "mean_absolute_difference_in_changes_between_members_as_percent_of_their_mean_size": 0.0}, "PBEsol against r²SCAN+rVV10": {"on_each_member's_sign": {"agree": 2, "disagree": 0}, "on_each_pair's_order": {"agree": 0, "disagree": 0, "too_close_to_tell": 1}, "mean_difference": -120.0, "mean_absolute_difference_as_percent_of_the_mean_size": 3.5, "mean_absolute_difference_in_changes_between_members_as_percent_of_their_mean_size": 83.3}}}]}